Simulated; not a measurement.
{"formula": "CaSnTeO6", "space_group": "P-31c", "property": "effective masses", "method": {"name": "r²SCAN without spin–orbit coupling or phonons, as the bare bands' conductivity masses, averaged over each edge's carriers at 300 K", "program": "The DFT code and BoltzTraP2 26.3.1", "known_error": "We have no test on bands as narrow as its holes', whose masses depend strongly on the functional, and whose real carriers often hop as small polarons, while in our tests the electrons' masses of 12 semiconductors were 8% off HSE06's."}, "notes": ["A carrier's mass is the harmonic mean over directions.", "The distance to the next band is the least at one k-point, among the states within 0.1 eV of the edge.", "Coordinates of k are in the reciprocal axes of the conventional cell.", "The remaining notes are on the crystal's structure and ground state.", "The gap in r²SCAN is typically 20 to 30% too narrow, by our tests."], "structure": {"cell": {"a": 5.285, "c": 9.99}, "sites": [["Ca", "2b", 0, 0, 0], ["Sn", "2c", "1/3", "2/3", 0.25], ["Te", "2d", "2/3", "1/3", 0.25], ["O", "12i", 0.0191, 0.3767, 0.6413]], "relaxed_in": "r²SCAN", "starting_structure": "a calculated one from the Alexandria database"}, "values": {"electron_mass_mₑ": 0.44, "electron_masses_by_direction_mₑ": {"in the ab plane": 0.4, "along c": 0.56}, "electron_density_of_states_mass_mₑ": 0.44, "effective_density_of_conduction_states_at_300_K_per_cm3": 7.2e+18, "conduction_bottom_at": "Γ", "distance_to_the_next_conduction_band_eV": 0.87, "hole_mass_mₑ": 5.1, "hole_masses_by_direction_mₑ": {"in the ab plane": 8.3, "along c": 2.9}, "hole_density_of_states_mass_mₑ": 7.7, "effective_density_of_valence_states_at_300_K_per_cm3": 5.3e+20, "valence_top_at": "near k = (0.66, −0.33, 0.49)", "distance_to_the_next_valence_band_eV": 0.0}, "ground_state": {"method": "r²SCAN", "program": "dft", "energy_above_hull_meV_per_atom": 0, "magnetic_order": "none"}, "run_times": {"this_property": ["r²SCAN single point with band energies, 2 runs (18 atoms, 48 k-points): 9 s (bands at 1 k-point) and 13 s (bands at 40 k-points) on 4 vCPUs (AMD EPYC).", "r²SCAN single point with band energies, 4 runs (18 atoms, 48 k-points): from 10 s (bands at 48 k-points) to 33 s (bands at 320 k-points) on 16 vCPUs (AMD EPYC), summing to 80 s.", "BoltzTraP2, band interpolation and Boltzmann transport (18 atoms, 7 bands, 242 irreducible k-points): 5 s on 4 vCPUs (AMD EPYC).", "Together these used 23 vCPU-minutes."]}}